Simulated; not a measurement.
{"formula": "Sr4P2BrCl", "space_group": "P2/m", "property": "refractive index and optical absorption", "method": {"name": "r²SCAN+rVV10 by independent particles, moved to HSE06's gap, without excitons, local fields, phonons or spin–orbit coupling", "program": "dft", "known_error": "In our tests on 54 crystals with direct gaps over 1.2 eV, it missed the refractive index measured below the gap by 3% on average, while Abbe numbers were about a quarter too high, and absorption near the edge was often only half the measured."}, "notes": ["The onsets share the error of HSE06's gap. In our tests on 150 semiconductors to which it gave 1 to 4 eV, HSE06 missed the measured gap by 0.3 eV on average, and was up to about 1 eV too narrow in ionic ones.", "The remaining notes are on the crystal's structure and ground state.", "The gap in r²SCAN+rVV10 is typically 20 to 30% too narrow, by our tests."], "values": {"refractive_index_at_long_wavelengths": 2.25, "electronic_permittivity": 5.06, "refractive_index_at_589_nm": 2.52, "refractive_index_at_589_nm_by_polarisation": {"perpendicular to the ab plane": 2.45, "along a": 2.56, "along b": 2.56}, "birefringence_at_long_wavelengths": 0.02, "birefringence_at_589_nm": 0.109, "abbe_number": null, "onset_of_direct_absorption_at_1_per_μm_eV": 2.32, "onset_above_band_gap_eV": 0.15, "onset_of_direct_absorption_at_10_per_μm_eV": 2.65, "direct_absorption_at_589_nm_per_μm": 0, "efficiency_of_an_ideal_solar_cell_0.5_μm_thick_by_direct_absorption_percent": 15.3}, "structure": {"cell": {"a": 7.671, "b": 4.428, "c": 7.616, "beta": 109.62}, "sites": [["Sr", "2m", 0.2639, 0, 0.7856], ["Sr", "2n", 0.2408, 0.5, 0.2162], ["P", "1a", 0, 0, 0], ["P", "1e", 0.5, 0.5, 0], ["Br", "1f", 0, 0.5, 0.5], ["Cl", "1g", 0.5, 0, 0.5]], "relaxed_in": "r²SCAN+rVV10", "starting_structure": "a calculated one, made by putting other elements into a structure from the Materials Project or the Crystallography Open Database and relaxing it with the learned potential PET-OMat"}, "ground_state": {"method": "r²SCAN+rVV10", "program": "dft", "energy_above_hull_meV_per_atom": 9, "magnetic_order": "none"}, "notes_on_the_results": {"notes": ["Every transition is moved up by 0.47 eV, which makes the least direct gap 2.17 eV, as in HSE06. That is also its band gap.", "The transition across r²SCAN+rVV10's least direct gap, at Γ, is weak: its Kane energy 2|p|²/m is 0.06 eV, as a mean over polarisations. That is summed over the 2 transitions within about 0.03 eV of the lowest. The first transition at that point whose mean Kane energy is 1 eV or more lies 0.34 eV higher.", "Some polarisation reaches 1 per μm at 2.31 eV, and at 2.52 eV all of them do, a spread of 0.22 eV. The first polarisation lies along a and the last perpendicular to the ab plane, 88° apart.", "Up to 9 eV, the mean ε₂, smoothed by 0.1 eV, has 5 peaks, of which the lowest in energy and the most prominent are 6.0 at 4.4 eV, 5.0 at 6.4 eV, 5.4 at 7.3 eV and 3.9 at 8.6 eV.", "The mean index rises by 0.3511 from 656 to 486 nm, for an Abbe number of 4.3, which doesn't count, since the crystal absorbs at or near those wavelengths.", "Sunlight (AM1.5G) offers 11.1 mA/cm² above the band gap of 2.17 eV, of which a film 500 nm thick on a mirror, with no reflection at its front, absorbs 8.9. With only the radiative loss of a perfect absorber with that gap, a film's efficiency would be 15.3%."]}, "run_times": {"this_property": ["HSE06 single point with band energies (8 atoms, 45 k-points, bands at 9 k-points): 14 s on 16 vCPUs (Intel Xeon).", "r²SCAN+rVV10 single point with independent-particle optics (8 atoms, 80 k-points, 96 bands, k·p interpolation between the k-points): 84 s on 4 vCPUs (Intel Xeon).", "r²SCAN+rVV10 single point with independent-particle optics (8 atoms, 80 k-points, 1 k-point for the optics, 36 empty bands): 27 s on 4 vCPUs (Intel Xeon).", "Together these used 11 vCPU-minutes."]}}